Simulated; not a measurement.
{"formula": "NdN", "space_group": "Fm-3m", "property": "relaxed structure and ground state", "method": {"name": "vdW-DF-cx", "program": "VASP 6.6.1", "in_general": "The crystal is relaxed with density functional theory in VASP, a plane-wave PAW code, using vdW-DF-cx, a nonlocal van der Waals functional, with spin. DFT starts from a learned potential's guess (PET-MAD or PET-OMat) where that lies near the starting structure, and from the starting structure too where the guess goes far. A few collinear magnetic orders are tried wherever a moment survives, and the relaxation keeps the starting symmetry unless such an order lowers it. All this is at 0 K, for perfectly ordered crystals, without zero-point energy, spin–orbit coupling or a Hubbard U. VASP gives the energies, forces and stresses, and our own optimiser moves the atoms and the cell, with the stress corrected for the finite cutoff.", "caveats": ["Holding 4f in the core can leave false steps in formation energy against La and Lu, which keep it in the valence. We haven't measured them in vdW-DF-cx. A frozen 4f shell overstates the lanthanides' contraction. In our r²SCAN tests against measured cells, insulators' volumes were typically 2% too large with Pr or Nd and 1 to 2% too small with Dy to Tm, against 0.5% too large with Y, La or Lu.", "Our PAW files hold the 4f electrons of Nd in the core, as those of a trivalent ion, so its 4f moments and levels are left out unless a method treats that shell by name."]}, "notes": ["Nd is calculated as trivalent, with its 4f electrons held in the core, so their moment and levels are left out.", "Holding 4f in the core can leave false steps in formation energy against La and Lu, which keep it in the valence. We haven't measured them in vdW-DF-cx. A frozen 4f shell overstates the lanthanides' contraction. In our r²SCAN tests against measured cells, insulators' volumes were typically 2% too large with Pr or Nd and 1 to 2% too small with Dy to Tm, against 0.5% too large with Y, La or Lu."], "values": {"volume_Å3_per_atom": 16.77, "density_g_per_cm3": 7.83, "formation_energy_eV_per_atom": -1.539, "band_gap_eV": 0.0, "magnetic_order_without_4f_moments": "none"}, "structure": {"cell": {"a": 5.12}, "sites": [["Nd", "4a", 0, 0, 0], ["N", "4b", 0.5, 0.5, 0.5]], "relaxed_in": "vdW-DF-cx", "starting_structure": "a measured one from the Crystallography Open Database", "before_relaxation": {"space_group": "Fm-3m", "cell": {"a": 5.132}, "sites": [["Nd", "4a", 0, 0, 0], ["N", "4b", 0.5, 0.5, 0.5]]}}, "measured": ["Measured at an unlisted temperature: a = 5.132 Å (Monatshefte für Chemie 111, 945, 1980; COD 1537963). The relaxed volume is 0.7% smaller."], "notes_on_the_results": {"notes": ["Relaxed NdN: space group Fm-3m, 2 atoms in the primitive cell, 16.77 Å³ per atom, 7.83 g/cm³", "Neighbours: Nd has 6 N at 2.56 Å and 12 Nd at 3.62 Å [NdN₆ octahedron]. N has 6 Nd at 2.56 Å.", "Formation energy: −1.539 eV per atom, from double hcp Nd (space group P6_3/mmc) and N₂ molecules.", "Magnetism: no moments. No lower state came from starting with parallel spins. Nd's 4f moment is left out, since its 4f electrons are held in the core.", "Band gap (vdW-DF-cx): none, as the valence and conduction bands overlap, by at least 0.09 eV. The density of states at the Fermi level, averaged over about 0.1 eV, is 0.04 per eV per atom."]}, "run_times": {"this_calculation": ["VASP, vdW-DF-cx single point, 3 runs (2 atoms, light settings): from 10 s (11×11×11 k-mesh) to 11 s (11×11×11 k-mesh, spin-polarised) on 16 vCPUs (AMD EPYC), summing to 32 s.", "The learned potential PET-OMat, finite-difference Hessian to precondition DFT's relaxation, 2 runs (2 atoms): 9 to 11 s each on 4 vCPUs (AMD EPYC).", "VASP, vdW-DF-cx relaxation, 2 runs (2 atoms, 3 steps): 29 s (11×11×11 k-mesh) and 45 s (15×15×15 k-mesh) on 16 vCPUs (AMD EPYC).", "VASP, vdW-DF-cx single point with band energies (2 atoms, 11×11×11 k-mesh, bands at 529 k-points): 38 s on 16 vCPUs (Intel Xeon).", "Together these used 40 vCPU-minutes."]}}